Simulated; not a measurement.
{"formula": "CaPtSi3", "space_group": "I4mm", "property": "vacancy", "of": {"defect": "Si vacancy", "site": ["Si", "4b", 0, 0.5, 0.2408], "charge": 0}, "method": {"name": "r²SCAN supercell, relaxed in a fixed cell", "program": "dft", "known_error": "In 25 pure metals the vacancy's energy was 0.3 eV from the measured one on average and up to 1.1 eV off; no alloy or metallic compound was checked, and of magnetic compounds only two oxides, whose O vacancies were 0.3 and 0.9 eV too high."}, "notes": ["It is in a supercell of 50 atoms that repeats every 9.5 Å.", "An element's sites are numbered in the order in which the structure lists them.", "The values leave out spin–orbit coupling."], "caution": "Some of these results are doubtful; see the notes after them.", "structure": {"cell": {"a": 4.23, "c": 9.825}, "sites": [["Ca", "2a", 0, 0, 0], ["Pt", "2a", 0, 0, 0.3581], ["Si", "2a", 0, 0, 0.6002], ["Si", "4b", 0, 0.5, 0.2408]], "relaxed_in": "r²SCAN", "starting_structure": "a calculated one from the Materials Project"}, "values": {"formation_energy_with_its_atom_put_in_its_element_eV": 1.08, "the_same_with_no_atom_moved_eV": 1.3, "element_as": "Si (space group Fd-3m)", "change_of_net_moment_muB": 0.0}, "ground_state": {"method": "r²SCAN", "program": "dft", "energy_above_hull_meV_per_atom": 12, "magnetic_order": "none"}, "notes_on_the_results": {"notes": ["Of the sites that DFT relaxed, the cheapest is Si2.", "Relaxing moves the nearest atoms: 2 Pt by 0.07 Å outwards on average; 2 Si by 0.03 Å outwards on average.", "A learned potential (PET-OMat) gave DFT its first guess, and found no other low minimum by pushing the atoms around this vacancy. A further site was relaxed only with that potential, which puts Si1 higher, though it can misrank them.", "The crystal lies above a mixture that has elemental Si, so Si's chemical potential in it may be above the element's, which would raise the energy by as much."]}, "run_times": {"this_property": ["The learned potential PET-OMat, relaxations of a supercell with a vacancy (49 atoms, 2 defect positions): 40 s on 16 vCPUs (AMD EPYC).", "r²SCAN relaxation in a fixed cell, 2 runs (18 k-points): 2.4 min (50 atoms, 4 steps) and 3.6 min (49 atoms, 5 steps) on 16 vCPUs.", "r²SCAN single point, 4 runs (49 atoms): from 35 s (18 k-points) to 5.8 min (180 k-points) on 16 vCPUs, summing to 11 min.", "r²SCAN single point, 2 runs (5 atoms): 11 s (180 k-points) and 94 s (1,800 k-points) on 4 vCPUs (Intel Xeon).", "Together these used 4.8 vCPU-hours.", "Its runs, timed or not, include those on the perfect crystal, but not any shared ones behind its element's energy."]}}